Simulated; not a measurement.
{"formula": "Si", "crystal": "Si", "space_group": "Fd-3m", "property": "how much a point defect lowers the lattice thermal conductivity", "of": {"defect": "Mg between the atoms", "charge": 2, "unpaired_electrons": 0, "masses_amu": {"Mg": 24.3}, "1e20_per_cm3_as_percent_of_the_atoms": 0.2}, "series": ["Defects between the atoms in Si, at a charge of +2, as scatterers of heat", "Mg between the atoms in Si, at each charge, as a scatterer of heat", "Mg between the atoms in different crystals, at a charge of +2, as a scatterer of heat"], "method": {"programs": "VASP 6.6.1 for the forces, phono3py 4.13 for three-phonon scattering and the Boltzmann equation, FourPhonon 1.3 for four-phonon scattering, and our own scripts for the sum over the three lowest branches, isotope scattering (by Tamura's formula), relaxations, force constants and T-matrix", "steps": ["The defect's spin and starting structure were taken from a separate search of ours in VASP, among several structures. By that search's energies in r²SCAN, set against HSE06's band edges, this is its stable charge for Fermi levels from 0 to 1.03 eV above the valence-band top, in a gap of 1.14 eV.", "It was relaxed in r²SCAN in supercells of 64 and 216 sites, and from r²SCAN's structure in HSE06 and in PBEsol in 64, each at that method's own lattice constants, in a uniform background charge. Since one k-point can distort a defect in the small supercell, r²SCAN relaxed it there with 4 symmetric ones, and the force that one alone then leaves was taken out of the other two methods' relaxations. Its distances and stretching constants are given for the large supercell in r²SCAN, and for the small one in the other two.", "In each of those, force constants were calculated for the guest and its first neighbours, and for any far-moved or spin-bearing atoms and their neighbours, by moves of ±0.02 Å, with symmetry used for equivalent atoms. HSE06 and PBEsol take the change from the small supercell to the large one from r²SCAN. Further out, to about 11 Å, the change in the force constants comes from the defect's strain and the pure crystal's third-order constants.", "Each phonon's rate of scattering is the T-matrix's, which holds to all orders for one defect in an endless crystal (after Mingo and others, 2010). It's averaged over the defect's orientations, multiplied by the concentration, and added to the phonon's other rates. A rate that is given for a frequency is a weighted mean over the phonons within about 12% of it, each scaled to it as the fourth power (or within about 20% and as the square, for the pure crystal's). So near a sharp resonance it can be far from the rate at that very frequency. Mass and bonds interfere, so their separate parts don't add up to the whole. A resonance here is a frequency at which one scattering channel's phase shift rises through an odd multiple of π/2, where that channel scatters as strongly as it can. It may be sharp or very broad, and is counted only if the shift goes on by at least 0.1π before it falls back. The shifts are found with the crystal's spectrum smoothed over about 0.2% of its highest frequency, so a resonance that needs a sharper feature of that spectrum, such as a flat band's edge, isn't counted. In 200 tests on coarser grids of frequencies and wavevectors, 96% gave the same result within 3%. In the others the lowest resonance moved by up to 60%, or was found on only one grid.", "The pure crystal was relaxed in each method, at 0 K and with no thermal expansion. HSE06's was relaxed in r²SCAN with the hybrid's change in the forces and stress added, as found in a supercell of 64 atoms.", "Its harmonic force constants come from moving each atom by ±0.02 Å, in r²SCAN in a supercell of 216 atoms. HSE06's and PBEsol's are those, plus the method's own difference from r²SCAN in 64 atoms. Each supercell has one k-point, away from Γ, and a cutoff of 420 eV.", "Its third- and fourth-order constants were fitted to the forces in small, randomly shaken supercells, in r²SCAN and in PBEsol. HSE06 has no fit of its own. It takes r²SCAN's, with the third order multiplied by 1.02, the ratio of the two methods' cubic forces in one shaken supercell.", "The conductivity is the lattice's alone, with three-phonon, four-phonon and natural isotope scattering, and is a mean over directions unless one is named. Relaxation times were summed over a mesh of 29,791 wavevectors, except in the three lowest branches, which our own script summed over 6,000 distinct ones that crowd towards Γ. There the three- and four-phonon rates are interpolated, with the three-phonon ones near Γ calculated on meshes two and four times as fine. For longer waves than were calculated, both are taken to fall as the square of the frequency. What the full solution of the Boltzmann equation adds to the relaxation times' result was taken from a mesh of 9,261 wavevectors, and the tunnelling between branches was added."], "known_error": "This method missed our pass mark against measurements at 300 K. For 11 impurities that give few free carriers, r²SCAN's added thermal resistivity is typically off by a factor of 1.6, either way, where the mark was 1.5. The worst three are off by 2.5 to 3, and the conductivity itself typically by 22%. Of 21 pairs of their samples that differ clearly, 15 are in the right order. A twelfth impurity gave no result. No interstitial is in that check. It's much worse for dopants that give free carriers. For five in Si, 3C-SiC and GaN, the measured added resistivity is typically four times r²SCAN's, and can be far more, probably because the carriers' own scattering is left out. So these values aren't those of a crystal with that many free carriers. The change in the force constants is cut off beyond the nearest atoms, in every method alike. Against r²SCAN's own forces for a frozen sound wave, on ten dopants, that put the bonds' part of the scattering off by about 10% in the middle of the acoustic band, and by a typical factor of 1.5 (2.7 at worst) at the lowest frequencies tested, either way. Against published calculations of 12 defects, r²SCAN's added resistivity is within 40% for nine. For three shallow dopants it's about two to four times smaller than theirs, which we haven't explained."}, "results": {"r²SCAN": {"mean_conductivity_at_300_K_without_free_carriers_W_per_m_K": {"pure": 159, "1e17 per cm³": 159, "1e18 per cm³": 158, "1e19 per cm³": 149, "1e20 per cm³": 110, "1e21 per cm³": 53.6}, "defects_per_cm3_that_lower_it_by": {"a tenth": 1.9e+19, "half": 3.3e+20}, "with_1e20_defects_per_cm3": {"fall_at_300_K_percent": 31, "added_thermal_resistivity_at_300_K_m_K_per_kW": 2.8, "conductivity_at_300_K_with_part_of_the_scattering_W_per_m_K": {"the change of the bonds alone, as if the guest had no mass": 117}, "other_conductivities_W_per_m_K": {"at 200 K": {"pure": 285, "with_defects": 178}, "at 400 K": {"pure": 110, "with_defects": 81.7}, "at 600 K": {"pure": 67.1, "with_defects": 54.1}, "with boundaries that limit free paths to 20 nm, at 300 K": {"pure": 17.9, "with_defects": 14.0}, "with boundaries that limit free paths to 100 nm, at 300 K": {"pure": 46.2, "with_defects": 30.0}, "with boundaries that limit free paths to 1000 nm, at 300 K": {"pure": 95.0, "with_defects": 58.0}}, "below_which_half_of_the_heat_is_carried_by_relaxation_times_at_300_K": {"frequency_THz": {"pure": 3.1}, "free_path_nm": {"pure": 370}}, "mean_scattering_rates_of_phonons_at_300_K_per_ns": {"1 THz": {"by_the_defects": 0.033, "by_their_bonds_alone": 0.012, "in_the_pure_crystal": 0.95}, "1.5 THz": {"by_the_defects": 0.19, "by_their_bonds_alone": 0.068, "in_the_pure_crystal": 2.5}, "2 THz": {"by_the_defects": 0.69, "by_their_bonds_alone": 0.25, "in_the_pure_crystal": 5.5}, "3 THz": {"by_the_defects": 5.8, "by_their_bonds_alone": 2.5, "in_the_pure_crystal": 14}, "4 THz": {"by_the_defects": 37, "by_their_bonds_alone": 31, "in_the_pure_crystal": 41}, "6 THz": {"by_the_defects": 81, "by_their_bonds_alone": 94, "in_the_pure_crystal": 53}}}, "lowest_resonance": {"frequency_THz": 7.2}, "the_guest's_neighbours": [{"to": "4 Si", "distance_Å": 2.5, "stretching_constant_eV_per_Å2": 5.2}, {"to": "6 Si", "distance_Å": 2.78, "stretching_constant_eV_per_Å2": 2.0}], "principal_stiffnesses_against_moving_that_atom_alone_eV_per_Å2": {"Mg": [8.7, 8.7, 8.7]}}, "HSE06": {"mean_conductivity_at_300_K_without_free_carriers_W_per_m_K": {"pure": 167, "1e17 per cm³": 167, "1e18 per cm³": 166, "1e19 per cm³": 158, "1e20 per cm³": 116, "1e21 per cm³": 56.8}, "defects_per_cm3_that_lower_it_by": {"a tenth": 1.9e+19, "half": 3.3e+20}, "with_1e20_defects_per_cm3": {"fall_at_300_K_percent": 31, "added_thermal_resistivity_at_300_K_m_K_per_kW": 2.6, "conductivity_at_300_K_with_part_of_the_scattering_W_per_m_K": {"the change of the bonds alone, as if the guest had no mass": 125}, "other_conductivities_W_per_m_K": {"at 200 K": {"pure": 302, "with_defects": 189}, "at 400 K": {"pure": 116, "with_defects": 86.3}, "at 600 K": {"pure": 70.9, "with_defects": 57.2}, "with boundaries that limit free paths to 20 nm, at 300 K": {"pure": 18.1, "with_defects": 14.1}, "with boundaries that limit free paths to 100 nm, at 300 K": {"pure": 46.6, "with_defects": 30.2}, "with boundaries that limit free paths to 1000 nm, at 300 K": {"pure": 97.0, "with_defects": 59.0}}, "below_which_half_of_the_heat_is_carried_by_relaxation_times_at_300_K": {"frequency_THz": {"pure": 3.0}, "free_path_nm": {"pure": 440}}, "mean_scattering_rates_of_phonons_at_300_K_per_ns": {"1 THz": {"by_the_defects": 0.032, "by_their_bonds_alone": 0.011, "in_the_pure_crystal": 0.88}, "1.5 THz": {"by_the_defects": 0.18, "by_their_bonds_alone": 0.064, "in_the_pure_crystal": 2.3}, "2 THz": {"by_the_defects": 0.67, "by_their_bonds_alone": 0.24, "in_the_pure_crystal": 5.0}, "3 THz": {"by_the_defects": 5.7, "by_their_bonds_alone": 2.5, "in_the_pure_crystal": 13}, "4 THz": {"by_the_defects": 39, "by_their_bonds_alone": 32, "in_the_pure_crystal": 39}, "6 THz": {"by_the_defects": 83, "by_their_bonds_alone": 96, "in_the_pure_crystal": 56}}}, "lowest_resonance": {"frequency_THz": 7.2}, "the_guest's_neighbours": [{"to": "4 Si", "distance_Å": 2.49, "stretching_constant_eV_per_Å2": 5.3}, {"to": "6 Si", "distance_Å": 2.77, "stretching_constant_eV_per_Å2": 2.1}], "principal_stiffnesses_against_moving_that_atom_alone_eV_per_Å2": {"Mg": [8.7, 8.7, 8.7]}}, "PBEsol": {"mean_conductivity_at_300_K_without_free_carriers_W_per_m_K": {"pure": 127, "1e17 per cm³": 127, "1e18 per cm³": 127, "1e19 per cm³": 121, "1e20 per cm³": 92.3, "1e21 per cm³": 46.5}, "defects_per_cm3_that_lower_it_by": {"a tenth": 2.3e+19, "half": 4e+20}, "with_1e20_defects_per_cm3": {"fall_at_300_K_percent": 28, "added_thermal_resistivity_at_300_K_m_K_per_kW": 3.0, "conductivity_at_300_K_with_part_of_the_scattering_W_per_m_K": {"the change of the bonds alone, as if the guest had no mass": 98.9}, "other_conductivities_W_per_m_K": {"at 200 K": {"pure": 231, "with_defects": 150}, "at 400 K": {"pure": 87.3, "with_defects": 67.6}, "at 600 K": {"pure": 52.9, "with_defects": 44.3}, "with boundaries that limit free paths to 20 nm, at 300 K": {"pure": 15.3, "with_defects": 11.9}, "with boundaries that limit free paths to 100 nm, at 300 K": {"pure": 36.2, "with_defects": 24.4}, "with boundaries that limit free paths to 1000 nm, at 300 K": {"pure": 73.1, "with_defects": 47.3}}, "below_which_half_of_the_heat_is_carried_by_relaxation_times_at_300_K": {"frequency_THz": {"pure": 2.6}, "free_path_nm": {"pure": 540}}, "mean_scattering_rates_of_phonons_at_300_K_per_ns": {"1 THz": {"by_the_defects": 0.044, "by_their_bonds_alone": 0.018, "in_the_pure_crystal": 1.1}, "1.5 THz": {"by_the_defects": 0.26, "by_their_bonds_alone": 0.11, "in_the_pure_crystal": 2.8}, "2 THz": {"by_the_defects": 1.0, "by_their_bonds_alone": 0.42, "in_the_pure_crystal": 6.3}, "3 THz": {"by_the_defects": 15, "by_their_bonds_alone": 11, "in_the_pure_crystal": 21}, "4 THz": {"by_the_defects": 56, "by_their_bonds_alone": 53, "in_the_pure_crystal": 66}, "6 THz": {"by_the_defects": 120, "by_their_bonds_alone": 130, "in_the_pure_crystal": 84}}}, "lowest_resonance": {"frequency_THz": 6.6}, "the_guest's_neighbours": [{"to": "4 Si", "distance_Å": 2.5, "stretching_constant_eV_per_Å2": 5.0}, {"to": "6 Si", "distance_Å": 2.77, "stretching_constant_eV_per_Å2": 2.1}], "principal_stiffnesses_against_moving_that_atom_alone_eV_per_Å2": {"Mg": [8.4, 8.4, 8.4]}}}, "agreement": "At 300 K, 1e20 of these defects per cm³ lower the mean conductivity by 31% in r²SCAN, 31% in HSE06 and 28% in PBEsol. So the methods agree closely on the added resistivity, whose largest value is 1.13 times the smallest. The lowest resonance is at 7.2 THz in r²SCAN, 7.2 THz in HSE06 and 6.6 THz in PBEsol.", "structure": {"host": {"cell_in_Å": {"r²SCAN": {"a": 5.44}, "HSE06": {"a": 5.432}, "PBEsol": {"a": 5.436}}, "sites_in_r²SCAN": [["Si", "8a", 0.125, 0.125, 0.125]], "origin_choice": 2, "starting_structure": "a measured one from the Crystallography Open Database"}, "the_guest's_place_in_r²SCAN_as_fractions_of_the_cell": [0.875, 0.375, 0.875], "nearby_atoms_in_r²SCAN_in_Å_from_the_guest_with_x_along_a_and_y_in_the_plane_of_a_and_b": [["Mg", 0.0, 0.0, 0.0], ["Si", 1.45, -1.45, 1.44], ["Si", 1.45, 1.44, -1.45], ["Si", -1.44, -1.45, -1.45], ["Si", -1.45, 1.44, 1.44], ["Si", 0.0, 0.0, 2.77], ["Si", 0.0, 2.77, 0.0], ["Si", -2.77, 0.0, 0.0], ["Si", 2.78, 0.0, 0.0], ["Si", 0.0, -2.78, 0.0], ["Si", 0.0, 0.0, -2.78]]}, "notes": {"on all the methods": ["These values are for this defect alone, spread at random, with no clusters or precipitates. The higher concentrations may be far more than the crystal can dissolve.", "A charged defect comes with free carriers or with other defects that balance its charge, and their own scattering is left out, as is any heat that carriers conduct. For a shallow dopant, the free carriers can scatter more than the dopant does.", "Spin–orbit coupling is left out.", "In r²SCAN, the added resistivity at 1e20 per cm³ changes by 1.9% without the finest mesh of wavevectors, by relaxation times.", "The pure crystal's own force constants and scattering rates were calculated once beforehand, in 83 core-hours, which the runs below leave out.", "VASP prints its BRMIX warning once in a charged cell's first, rough run, since that starts from neutral atoms' density. That one is harmless."]}, "run_times": ["r²SCAN relaxation in VASP, 2 runs (65 to 217 atoms): 233 to 406 s each on 32 vCPUs (Intel Xeon).", "r²SCAN relaxation in VASP (65 atoms): 47 s on 16 vCPUs (AMD EPYC).", "r²SCAN force constants in VASP (65 atoms): 461 s on 16 vCPUs (AMD EPYC).", "the change in the force constants, and the supercell's stability, 4 runs: 1 to 3 s each on 4 vCPUs (AMD EPYC, Intel Xeon).", "r²SCAN force constants in VASP, 3 runs (217 atoms): 863 to 1,251 s each on 32 vCPUs (AMD EPYC).", "the T-matrix, and the Boltzmann equation in phono3py, 3 runs: 267 to 548 s each on 16 vCPUs (AMD EPYC, Intel Xeon).", "the scattering's phase shifts, for any resonances, 3 runs: 68 to 84 s each on 16 vCPUs (AMD EPYC, Intel Xeon).", "HSE06 relaxation in VASP (65 atoms): 282 s on 16 vCPUs (AMD EPYC).", "HSE06 force constants in VASP (65 atoms): 1,414 s on 16 vCPUs (Intel Xeon).", "PBEsol relaxation in VASP (65 atoms): 61 s on 16 vCPUs (Intel Xeon).", "PBEsol force constants in VASP (65 atoms): 190 s on 16 vCPUs (AMD EPYC)."]}